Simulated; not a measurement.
{"formula": "HfTiN2", "space_group": "P4/mmm", "property": "phonon-limited electrical resistivity", "method": {"name": "Harmonic phonons and their coupling to the electrons by linear response in PBEsol, with spin–orbit coupling, and then the Boltzmann equation, whose result our own script scales to the converged plasma energy", "program": "dft", "known_error": "In our tests on 16 heavy metals it gave 0.6 to 1.3 times the measured resistivities, and typically 0.85 times."}, "notes": ["The resistivity is the ordered model's. Scattering by disorder is left out, and can far outweigh the phonons', so the disordered alloy's may be many times higher.", "The mesh of phonons stands for a supercell 12 Å wide. The electrons' smearing of 0.4 eV, with which the phonons were calculated, can hide a weak charge-density wave.", "The resistivity that is given without an axis is the inverse of the conductivity's mean over directions, the mean free path is a mean too, and the plasma energy a root mean square.", "In our tests on 19 superconductors, which were without spin–orbit coupling, λ in PBEsol missed the value inferred from experiment by a factor of 1.4 on average.", "It's in PBEsol since the DFT code's linear response in r²SCAN doesn't take spin–orbit coupling."], "caution": "Some of these results are doubtful; see the notes after them.", "structure": {"cell": {"a": 3.116, "c": 4.395}, "sites": [["Hf", "1a", 0, 0, 0], ["Ti", "1d", 0.5, 0.5, 0.5], ["N", "1b", 0, 0, 0.5], ["N", "1c", 0.5, 0.5, 0]], "relaxed_in": "r²SCAN", "starting_structure": "an ordered model of a disordered alloy, made by putting other elements into a structure from the Materials Project or the Crystallography Open Database and relaxing it with the learned potential PET-OMat"}, "values": {"resistivity_300K_microohm_cm": 19, "resistivity_by_axis_300K_microohm_cm": {"a": 20, "c": 17}, "resistivity_rise_300K_percent_per_K": 0.4, "resistivity_77K_microohm_cm": 2.2, "resistivity_of_8nm_wire_along_best_of_three_axes_300K_microohm_cm": 22, "current_weighted_mean_free_path_300K_nm": 3.6, "drude_lifetime_300K_fs": 4.1, "electronic_thermal_conductivity_by_wiedemann_franz_300K_W_per_m_K": 39, "plasma_energy_eV": 7.9, "plasma_energy_by_axis_eV": {"a": 7.9, "c": 7.9}, "root_mean_square_fermi_speed_1e6_m_per_s": 0.8, "states_of_both_spins_at_fermi_level_per_eV_per_atom": 0.4, "electron_phonon_coupling_lambda": 0.85, "transport_electron_phonon_coupling": 1.16, "phonon_energy_below_which_half_of_the_transport_coupling_lies_meV": 22, "phonon_energy_below_which_half_of_the_resistivity_at_77K_lies_meV": 19}, "ground_state": {"method": "r²SCAN", "program": "dft", "energy_above_hull_meV_per_atom": 46, "magnetic_order": "none"}, "notes_on_the_results": {"notes": ["The values aren't for the structure given, but for the one to which it relaxes again in PBEsol without spin–orbit coupling, where its volume is 1.8% smaller.", "In μΩ cm, the resistivity is 1207 times the transport coupling, λ_tr, over the square of the plasma energy in eV, times 0.89 for how fully 300 K excites the phonons, and times 0.95 for the rest: the current favours the states that scatter least, and the bands change within kT of the Fermi level. The rise with temperature and the value at 77 K are by Ziman's formula, which at 77 K lay 10 to 80% above the full Boltzmann equation in our tests.", "The wire is a square one along c, the best of three directions at right angles, whose walls scatter every electron diffusely. Wires in other directions may differ: in our two tests on cubic metals, they gave up to 7% more in NiAl, and about twice as much in ReO₃.", "The mean free path isn't scaled to the converged plasma energy, and its convergence with the mesh for the Fermi surface wasn't checked. With an eighth of the points on the mesh for the Fermi surface, the resistivity comes out 2% lower, and changes by up to 3% along single directions, and the wire's differs by 1%. The full mesh's density of states is within 3% of the converged one. The phonons' own mesh wasn't refined.", "The remaining notes are on the crystal's structure and ground state.", "Another structure of this formula, one from Alexandria in space group I4_1/amd, lies 6 meV per atom below the crystal."]}, "run_times": {"this_property": ["PBEsol single point (4 atoms, 192 k-points): 4 s on 4 vCPUs (AMD EPYC).", "PBEsol relaxation, 2 runs (4 atoms): 8 s (864 k-points, 5 steps) and 17 s (4,840 k-points, 4 steps) on 4 vCPUs (AMD EPYC).", "PBEsol+SOC DFPT electron–phonon coupling with its ground state, Boltzmann resistivity and Eliashberg equations (4 atoms, 864 k-points, 32-point q-mesh, 16,384-point fine k- and q-mesh): 18 min on 60 vCPUs (AMD EPYC).", "Together these used 18 vCPU-hours."]}}